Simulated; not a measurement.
{"formula": "TiV3Ga2C2", "space_group": "P3m1", "property": "relaxed structure and formation energy", "method": {"name": "r²SCAN", "program": "dft", "known_error": "On alloys and other crystals with few anions or none in our tests, it missed measured formation enthalpies by 0.05 eV per atom and volumes by 1.5% on average. Its competing phases and elements may have used any of our builds. Put on one zero, their energies agreed within 0.13 meV per atom in nine of ten, but about one magnetic run in fifty ended in another state."}, "notes": ["A learned potential took the relaxation's first steps, and DFT finished it. No distortion of lower symmetry was looked for, except any that an order of spins or orbitals brings, so the crystal may be unstable against one.", "The hull is built from a list of measured and predicted phases of these elements, in the same method. Most of those were relaxed by a learned potential and then loosely by DFT, which in a few left the potential's cell as it was.", "In our tests the cohesive energies of 22 transition metals missed by 0.4 eV per atom on average, and a compound carries its elements' errors in proportion.", "The states at the Fermi level are averaged over about 0.1 eV.", "A label such as V1 counts that element's sites, in the structure's order.", "The formation energy is relative to ω-Ti (lower in r²SCAN than its usual form), bcc V, α-Ga and graphite.", "Our list of phases has no other structure of this formula, so none was compared."], "structure": {"cell": {"a": 2.945, "c": 12.966}, "sites": [["Ti", "1a", 0, 0, 0], ["V", "1a", 0, 0, 0.3321], ["V", "1b", "1/3", "2/3", 0.4998], ["V", "1b", "1/3", "2/3", 0.8227], ["Ga", "1a", 0, 0, 0.6611], ["Ga", "1b", "1/3", "2/3", 0.1706], ["C", "1c", "2/3", "1/3", 0.4156], ["C", "1c", "2/3", "1/3", 0.9072]], "relaxed_in": "r²SCAN", "before_relaxation": {"source": "a calculated one, made by putting other elements into a structure from the Materials Project or the Crystallography Open Database and relaxing it with the learned potential PET-OMat", "space_group": "P3m1", "cell": {"a": 2.971, "c": 13.002}, "sites": [["Ti", "1a", 0, 0, 0], ["V", "1a", 0, 0, 0.3333], ["V", "1b", "1/3", "2/3", 0.5013], ["V", "1b", "1/3", "2/3", 0.8238], ["Ga", "1a", 0, 0, 0.6624], ["Ga", "1b", "1/3", "2/3", 0.1716], ["C", "1c", "2/3", "1/3", 0.4175], ["C", "1c", "2/3", "1/3", 0.9074]]}}, "values": {"formation_energy_eV_per_atom": -0.65, "energy_above_hull_meV_per_atom": 2, "cohesive_energy_eV_per_atom": 5.6, "band_gap_eV": 0.0, "states_at_fermi_level_per_eV_per_atom": 0.44, "unenhanced_sommerfeld_coefficient_mJ_per_K2_per_mol_of_atoms": 1.03, "density_g_per_cm3": 6.21, "volume_Å3_per_atom": 12.17, "magnetic_order": "none", "dimensions_of_bonding": 3, "is_polar": true, "nearest_neighbours_Å": {"V–C": 2.02, "Ti–C": 2.08, "V–Ga": 2.7}, "neighbours": {"Ti": "3 C at 2.08 Å, 3 Ga at 2.79 Å, 3 V at 2.86 Å and 6 Ti at 2.94 Å", "V1 and V2": "3 C at 2.02 Å, 3 Ga at 2.70 Å and 9 V at 2.76 to 2.94 Å", "V3": "3 C at 2.02 Å, 3 Ga at 2.70 Å, 3 Ti at 2.86 Å and 6 V at 2.94 Å", "Ga1": "6 V at 2.70 Å and 6 Ga at 2.94 Å [anticuboctahedron]", "Ga2": "3 V at 2.70 Å, 3 Ti at 2.79 Å and 6 Ga at 2.94 Å [anticuboctahedron]", "C1": "6 V at 2.02 Å [CV₆ octahedron, angles 86 to 94°]", "C2": "3 V at 2.02 Å and 3 Ti at 2.08 Å [CV₃Ti₃ octahedron]"}, "lowest_mixture_of_other_formulas": [{"formula": "V2GaC", "space_group": "P6_3/mmc", "share_of_atoms": 0.75, "formation_energy_eV_per_atom": -0.586, "structure_is_from": "the Materials Project"}, {"formula": "Ti2GaC", "space_group": "P6_3/mmc", "share_of_atoms": 0.25, "formation_energy_eV_per_atom": -0.852, "structure_is_from": "the Materials Project"}], "energy_above_that_mixture_meV_per_atom": 2}, "notes_on_the_results": {"notes": ["Through its 3 C, Ti shares edges with 3 V, and corners with 6 Ti (Ti–C–Ti 90°) and 3 V. Through their 3 C, V1 and V2 each share edges with 3 V, and corners with 9 V (V–C–V 94 to 180°). Through its 3 C, V3 shares edges with 3 Ti, and corners with 3 Ti and 6 V (V–C–V 93°). That count leaves out Ga.", "No lower state came from starting with parallel or opposed spins."]}, "run_times": {"relaxation_and_ground_state": ["The learned potential PET-OMat, first guess at the structure, which DFT may not use (8 atoms): 11 s on 4 vCPUs (AMD EPYC).", "r²SCAN single point, 10 runs (8 atoms): from 10 s (432 k-points, light settings) to 24 s (432 k-points, spin-polarised, light settings) on 4 vCPUs (AMD EPYC), summing to 2.9 min.", "r²SCAN single point, 2 runs (16 atoms, 288 k-points, spin-polarised, light settings): 28 to 31 s each on 16 vCPUs (AMD EPYC).", "r²SCAN relaxation (8 atoms, 441 k-points, 5 steps): 17 s on 4 vCPUs (AMD EPYC).", "r²SCAN single point with band energies (8 atoms, 507 k-points, bands at 259 k-points): 11 s on 16 vCPUs (AMD EPYC).", "Together these used 32 vCPU-minutes."]}}